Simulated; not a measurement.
{"formula": "SrAg2Al2", "space_group": "I4/mmm", "property": "orbital make-up of the electronic states", "method": {"name": "r²SCAN, with Löwdin's projections of the states", "program": "our DFT code", "known_error": "In our tests on 61 crystals, our DFT code and VASP agreed within 0.05 eV on a centre and 1 point on a share nine times in ten, but another choice of orbitals often changes a share by 10 to 60% of itself, and typically moves a centre by 0.1 eV, or by 0.3 for an early metal's d and 0.7 for a metal's p."}, "notes": ["Our DFT code projects the states on free atoms' orbitals, made orthogonal by Löwdin's method, and our own script averages over energy, so counts and shares are approximate.", "A shell's centre is the mean energy of the middle 80% of its filled states, over all its element's atoms, and its marks are the means around their 10% and 90% points. Its count includes its share of the bonds, so a formally empty shell has one too.", "Energies are from the Fermi level, and states are counted down to −12 eV, or −17 for Al 3p. A shell may have gaps between its marks, so its centre is a mean and needn't be a level. Weight in a distant band can pull a mark far out, and the centre too.", "Densities of states are of both spins, and are converged to about 5%, except beside narrow peaks and in dips. Those at the Fermi level are averaged over about 0.1 eV, so beside a steep edge they take in its tail.", "The rest of the states lies in shells that aren't named, such as most elements' outer s, or in no orbital, as between the atoms. Most metals' empty p shells aren't projected on, so their neighbours' counts and shares take in part of that weight.", "The empty d shell of Sr is projected on for the shares, and not for the counts.", "The d shell of Sr is wide enough to take in part of the neighbours' states, so its weight at the Fermi level can be too high."], "values": {"filled_shells": {"Ag 4d": {"electrons_per_atom": 9.8, "centre_eV": -5.46, "lower_mark_eV": -6.1, "upper_mark_eV": -4.6}, "Al 3p": {"electrons_per_atom": 2.5, "centre_eV": -2.7, "lower_mark_eV": -6.5, "upper_mark_eV": -0.3}}, "states_at_the_fermi_level_per_eV_per_atom": 0.47, "mean_states_per_eV_per_atom_in_ranges_from_the_fermi_level": {"−1.5 to 0 eV": 0.46, "−0.3 to 0 eV": 0.51, "0 to 0.3 eV": 0.44, "0 to 1.5 eV": 0.37}, "shares_at_the_fermi_level_percent": {"Al 3p": 49, "Sr 4d": 25, "Ag 4d": 6, "the rest": 20}, "states_at_the_fermi_level_per_eV_per_atom_of_its_element": {"Sr 4d": 0.59, "Ag 4d": 0.068, "Al 3p": 0.57}}, "structure": {"cell": {"a": 4.366, "c": 11.599}, "sites": [["Sr", "2a", 0, 0, 0], ["Ag", "4e", 0, 0, 0.3772], ["Al", "4d", 0, 0.5, 0.25]], "relaxed_in": "r²SCAN", "starting_structure": "a calculated one from the Open Quantum Materials Database"}, "ground_state": {"method": "r²SCAN", "program": "our DFT code", "energy_above_hull_meV_per_atom": 49, "magnetic_order": "none"}, "notes_on_the_results": {"notes": ["Within 1.5 eV of the Fermi level the density of states, per eV and atom and averaged over about 0.1 eV, is highest (0.53) at −0.25 eV. Within 1.5 eV of the Fermi level it is lowest (0.31) at +1.15 eV."]}, "run_times": {"this_property": ["Our DFT code, r²SCAN single point with density of states, 2 runs (5 atoms, 9×9×9 k-mesh, 16×16×16 k-mesh for the density of states): 23 to 46 s each on 4 vCPUs.", "Of these, the runs added for the analysis of the shells (methods run: r²SCAN) used 3.1 vCPU-minutes.", "Of these, the runs added for the analysis of the Fermi level (methods run: r²SCAN) used 92 vCPU-seconds.", "A calculation may also rest on runs that weren't added for it."]}}